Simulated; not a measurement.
{"material": "amorphous Si₂N₂O", "defect": "Ru in place of Si", "method": "These results are calculated by density functional theory, in the hybrid HSE06 unless a key names another functional. The film is modelled by 6 periodic cells, with no surface, which were chosen from 32 for a low energy, a wide gap and few dangling bonds. First the learned potential PET-MAD-S 1.6 quenched 1 from the melt at about 60 K/ps, with springs to keep hot anions from pairing; learned NEP potentials quenched 5 from the melt at about 4 K/ps and a chosen density, with springs against gas molecules, and the learned PET-MAD-S 1.6 annealed those. r²SCAN then aged each by keeping whichever of over 100 local disturbances lowered it, and r²SCAN+rVV10 relaxed it to zero stress. Plain r²SCAN then relaxed its atoms once more. Each site is a random Si atom of a cell. The film only relaxes about the defect, and isn't melted or annealed with it, so an impurity that was there during growth may be bonded otherwise. Our plane-wave PAW DFT code relaxed each charge at fixed volume and spin, first in r²SCAN (500 eV) from distorted starts and from the neighbouring charges' structures, and then in HSE06 (450 eV) from the best of those, at the k-point (¼, ¼, ¼), with Γ too for the band edges. Spin–orbit coupling and zero-point motion are left out. Charged cells have Kumagai and Oba's correction, and vertical levels that of Gake et al., both in our own code, with the film's dielectric constants from perturbation theory in r²SCAN, at Γ in one to three of its cells.", "known_error": "In our tests, mostly on vacancies, H and main-group guests in oxides and nitrides, a site's thermodynamic level in HSE06 moved by 0.05 eV in VASP at the same structures (root mean square), by 0.2 in a cell four times as large, and by 0.2 with 60% more starts, which moved a mean of six sites by 0.1. Most hardly moved, and a few by 1 eV or more. Those starts moved HSE06's vertical levels by 0.4 eV, and formation energies in both HSE06 and r²SCAN by 0.2, apart from two sites in Si₃N₄. Where we compared them, HSE06's gaps of such cells lay from about 1.5 eV under measured ones (SiO₂ and AlN) to about 1 over (Nb₂O₅), so whether a level near an edge is in a real film's gap isn't settled.", "check_against_measurements": "We found no measured level of an identified defect in an amorphous nitride. In HSE06, eleven vertical levels in amorphous oxides were 0.9 eV from measured absorption, photoemission and detrapping energies (root mean square), which misses our bar of 0.6, though an absorption also has the attraction that these leave out. The error in a change was 1.2 eV, against 2.1 for predicting none. HSE06's thermodynamic levels in two silicate glasses failed against redox potentials in melts: under 80% of pairs were in order, and changes were worse than predicting none. A melt compensates each charge and these cells don't, and the errors follow the defect's charge, by about 1 eV for each unit.", "definitions": "A level is the Fermi level at which two relaxed charges are equal in energy, whatever barrier lies between them. A vertical level keeps the atoms of its first charge, and has no attraction between electron and hole. Each method's edges are its own highest filled and lowest empty levels of the same cell with nothing added. They can be tail states, and they and the film's own traps can lie on the miscoordinated atoms that a fast quench leaves. U is the level at which a charge gains an electron less that at which it loses one. It is given only at sites where every carrier is on or beside the defect, and the spin on the Ru changes in both steps with no bond between anions made or broken, so its mean needn't be the difference of the mean levels. A carrier counts as spread if under about half of it lies in a sphere of 15 atoms' volume. So small a cell can't hold a shallow, hydrogen-like state. A state with no unpaired electron is spin-restricted. Each method has its own state of each charge, which is the lowest that it found, except that one with a spread carrier has to be 0.7 eV lower to count, and one with a carrier trapped elsewhere 0.5 eV. Charges that weren't tried can be lower, as the film itself can trap further carriers. A bond is any contact within 0.45 Å of the covalent radii's sum that no third atom bridges at over 80°. Formation energies have the Fermi level at the method's own valence edge, and exchange atoms with hcp Ru and Si. They leave out what the glass itself gained, where undoing the defect shows a gain. If the Ru held all the change, its formal valence would be the charge plus 4. An atom's spin or share is that in its Voronoi cell.", "charges_tried": ["+2", "+1", "0", "−1", "−2"], "site": "6 of 6", "place_angstrom": [4.08, 7.1, 0.64], "bonds_of_the_Si_that_was_there_in_r2scan": "O at 1.65, N at 1.69, N at 1.71, N at 1.74 Å", "the_host_cells_atoms_by_number_of_bonds_in_r2scan": {"N": {"3": 44}, "O": {"2": 20, "3": 2}, "Si": {"4": 42, "5": 2}}, "structure_before_relaxing_made_from_the_r2scan_host": {"lattice_angstrom": [[10.602, 0.083, -0.054], [0.084, 11.062, -0.032], [-0.054, -0.032, 10.816]], "positions_angstrom": {"N1": [1.18, 4.73, 6.43], "N2": [1.58, 5.72, 3.87], "N3": [7.95, 3.45, 2.6], "N4": [6.39, 2.63, 0.89], "N5": [0.71, 10.54, 4.69], "N6": [7.68, 6.04, 6.36], "N7": [5.09, 1.87, 3.32], "N8": [0.5, 0.35, 10.41], "N9": [1.75, 10.67, 7.6], "N10": [3.73, 3.99, 5.15], "N11": [10.57, 3.55, 3.62], "N12": [10.17, 7.51, 6.52], "N13": [0.47, 1.92, 6.33], "N14": [1.13, 6.64, 10.46], "N15": [5.77, 1.3, 9.47], "N16": [9.42, 2.08, 1.14], "N17": [5.32, 9.5, 9.59], "N18": [10.58, 5.58, 1.64], "N19": [3.13, 9.51, 5.32], "N20": [6.38, 7.42, 2.72], "N21": [7.07, 0.59, 7.64], "N22": [2.62, 10.17, 10.61], "N23": [6.09, 7.38, 8.45], "N24": [8.04, 8.15, 4.47], "N25": [5.72, 9.97, 3.44], "N26": [0.22, 8.9, 9.09], "N27": [7.38, 8.5, 0.16], "N28": [8.34, 10.9, 10.56], "N29": [8.08, 9.09, 7.98], "N30": [3.73, 8.57, 7.42], "N31": [8.54, 4.3, 10.58], "N32": [3.04, 10.73, 2.77], "N33": [9.77, 10.49, 6.89], "N34": [2.86, 6.34, 1.61], "N35": [1.71, 4.02, 0.22], "N36": [4.87, 0.29, 1.04], "N37": [4.46, 8.61, 1.33], "N38": [9.27, 6.07, 4.09], "N39": [8.59, 10.11, 2.65], "N40": [3.58, 7.42, 9.87], "N41": [3.68, 2.65, 10.72], "N42": [8.71, 1.93, 9.42], "N43": [9.44, 1.37, 3.97], "N44": [8.12, 6.32, 1.61], "O45": [0.46, 10.69, 2.09], "O46": [4.87, 2.58, 7.28], "O47": [5.35, 7.4, 5.78], "O48": [2.03, 2.79, 8.4], "O49": [5.41, 4.29, 3.02], "O50": [7.57, 10.56, 5.29], "O51": [3.0, 5.02, 9.05], "O52": [4.33, 0.14, 7.2], "O53": [5.16, 5.25, 7.16], "O54": [7.67, 3.92, 7.96], "O55": [6.46, 3.69, 5.6], "O56": [5.51, 6.3, 0.45], "O57": [1.63, 7.01, 8.02], "O58": [2.65, 6.65, 5.86], "O59": [9.03, 3.58, 5.77], "O60": [1.61, 8.43, 3.27], "O61": [1.81, 1.58, 1.53], "O62": [2.93, 3.52, 2.62], "O63": [3.9, 7.56, 3.81], "O64": [10.26, 3.92, 8.35], "O65": [10.0, 8.79, 0.72], "O66": [9.3, 6.73, 10.06], "Si67": [0.99, 6.46, 6.71], "Si68": [0.83, 3.27, 7.41], "Si69": [1.46, 5.56, 0.87], "Si70": [4.6, 0.22, 2.77], "Si71": [0.49, 0.11, 6.39], "Si72": [4.19, 3.35, 3.59], "Si73": [10.58, 5.25, 3.33], "Si74": [7.97, 6.9, 3.22], "Si75": [5.02, 3.87, 6.34], "Si76": [5.09, 8.48, 2.91], "Si77": [1.33, 10.3, 9.33], "Si78": [2.56, 2.9, 1.18], "Si79": [10.09, 2.6, 5.0], "Si80": [8.82, 3.58, 9.04], "Si81": [7.42, 0.81, 9.34], "Si82": [8.55, 9.61, 0.88], "Si83": [2.66, 3.58, 9.68], "Si84": [7.76, 4.31, 6.38], "Si85": [2.15, 9.88, 3.95], "Si86": [10.47, 7.86, 10.28], "Si87": [4.6, 8.18, 8.77], "Si88": [8.03, 3.11, 0.84], "Si89": [3.24, 10.12, 6.94], "Si90": [9.8, 8.94, 7.67], "Si91": [5.43, 1.14, 7.81], "Si92": [4.38, 9.95, 0.17], "Si93": [2.38, 5.04, 5.22], "Si94": [8.05, 10.49, 6.83], "Si95": [1.72, 11.09, 1.07], "Si96": [9.41, 2.57, 2.75], "Si97": [3.81, 7.97, 5.78], "Si98": [6.9, 8.67, 9.28], "Si99": [6.31, 2.99, 2.57], "Si100": [2.34, 6.48, 9.31], "Si101": [8.84, 7.02, 5.48], "Si102": [10.1, 10.91, 3.35], "Si103": [6.14, 6.57, 6.96], "Si104": [2.43, 7.05, 3.11], "Si105": [5.16, 1.74, 0.12], "Si106": [7.42, 9.69, 3.92], "Si107": [9.22, 5.72, 0.52], "Si108": [6.75, 7.16, 1.07], "Si109": [9.57, 1.02, 10.62], "Ru110": [4.08, 7.1, 0.64]}}, "gap_in_hse06_ev": 4.62, "gap_in_r2scan_ev": 3.67, "levels": [{"charges": "+2/+1", "above_valence_edge_in_hse06_ev": 0.45, "below_conduction_edge_in_hse06_ev": 4.17, "above_valence_edge_in_r2scan_ev": -0.14, "notes_on_hse06": ["Here a carrier lies mainly on the film's atoms beyond the defect's first neighbours at charge +2, in a trap that the film has anyway or that the defect made."]}, {"charges": "+1/0", "above_valence_edge_in_hse06_ev": 0.82, "below_conduction_edge_in_hse06_ev": 3.8, "above_valence_edge_in_r2scan_ev": 0.46}, {"charges": "0/−1", "above_valence_edge_in_hse06_ev": 2.28, "below_conduction_edge_in_hse06_ev": 2.34, "above_valence_edge_in_r2scan_ev": 1.8}, {"charges": "−1/−2", "above_valence_edge_in_hse06_ev": 4.09, "below_conduction_edge_in_hse06_ev": 0.53, "above_valence_edge_in_r2scan_ev": 3.5}], "vertical_levels": [{"from_charge": "+1", "to_charge": "0", "above_valence_edge_in_hse06_ev": 1.48, "below_conduction_edge_in_hse06_ev": 3.14}, {"from_charge": "0", "to_charge": "+1", "above_valence_edge_in_hse06_ev": 0.16, "below_conduction_edge_in_hse06_ev": 4.46}, {"from_charge": "0", "to_charge": "−1", "above_valence_edge_in_hse06_ev": 3.24, "below_conduction_edge_in_hse06_ev": 1.38}, {"from_charge": "−1", "to_charge": "0", "above_valence_edge_in_hse06_ev": 1.4, "below_conduction_edge_in_hse06_ev": 3.22}, {"from_charge": "−1", "to_charge": "−2", "above_valence_edge_in_hse06_ev": 4.88, "below_conduction_edge_in_hse06_ev": -0.26, "notes_on_hse06": ["Here it lies within the conduction band."]}, {"from_charge": "−2", "to_charge": "−1", "above_valence_edge_in_hse06_ev": 3.31, "below_conduction_edge_in_hse06_ev": 1.31}], "u_by_charge_in_hse06_ev": {"0": 1.46, "−1": 1.81}, "states_in_hse06": [{"charge": "+2", "unpaired_electrons": 2, "carriers": "some trapped elsewhere in the film", "lowest_of_the_charges_tried_at_fermi_levels": "below 0.45 eV", "formation_energy_in_r2scan_ev": 5.88, "correction_included_in_hse06_ev": 1.26, "bonds_of_the_added_Ru": "O at 1.83, N at 1.85, N at 1.86, N at 1.88 Å", "atoms_with_most_spin": [{"atom": "N32", "spin": 0.8, "from_the_added_atom_angstrom": 4.7, "bonds": "Si at 1.71, Si at 1.72 Å"}, {"atom": "Ru110", "spin": 0.53}, {"atom": "N40", "spin": 0.17, "from_the_added_atom_angstrom": 1.9, "bonds": "Si at 1.68, Si at 1.69, Ru at 1.86 Å"}, {"atom": "N37", "spin": 0.12, "from_the_added_atom_angstrom": 1.8, "bonds": "Si at 1.78, Si at 1.81, Ru at 1.85 Å"}], "other_minima": [{"uncorrected_energy_over_this_in_hse06_ev": 0.97, "unpaired_electrons": 0, "carriers": "on or beside the defect"}], "unpaired_electrons_tried_in_either_method": [0, 2], "starts": {"HSE06": 3, "r²SCAN": 18}, "largest_force_ev_per_angstrom": 0.009, "relaxed_positions_of_atoms_that_moved_over_0.15_angstrom": {"N8": [0.4, 0.39, 10.24], "N32": [3.32, 10.75, 3.22], "N34": [2.8, 6.21, 1.75], "N42": [8.57, 2.0, 9.47], "O51": [3.12, 5.04, 9.24], "O56": [5.83, 6.18, 0.19], "O57": [1.6, 6.88, 8.09], "O61": [2.02, 1.38, 1.53], "Si70": [4.8, 0.26, 2.83], "Si95": [1.5, 11.15, 0.78], "Ru110": [4.22, 6.88, 0.73]}}, {"charge": "+1", "unpaired_electrons": 1, "carriers": "on or beside the defect", "lowest_of_the_charges_tried_at_fermi_levels": "above 0.45 eV and below 0.82 eV", "formation_energy_in_r2scan_ev": 5.75, "correction_included_in_hse06_ev": 0.4, "bonds_of_the_added_Ru": "N at 1.83, O at 1.84, N at 1.87, N at 1.88 Å", "atoms_with_most_spin": [{"atom": "Ru110", "spin": 0.51}, {"atom": "N40", "spin": 0.16, "from_the_added_atom_angstrom": 1.9, "bonds": "Si at 1.68, Si at 1.69, Ru at 1.87 Å"}, {"atom": "N37", "spin": 0.13, "from_the_added_atom_angstrom": 1.8, "bonds": "Si at 1.78, Si at 1.81, Ru at 1.83 Å"}], "other_minima": [{"uncorrected_energy_over_this_in_hse06_ev": 0.56, "unpaired_electrons": 3}], "unpaired_electrons_tried_in_either_method": [1, 3], "starts": {"HSE06": 2, "r²SCAN": 18}, "largest_force_ev_per_angstrom": 0.018, "relaxed_positions_of_atoms_that_moved_over_0.15_angstrom": {"N20": [6.31, 7.32, 2.63], "N32": [3.14, 10.6, 2.77], "N34": [2.78, 6.24, 1.75], "O51": [3.12, 5.06, 9.2], "O56": [5.84, 6.17, 0.18], "Ru110": [4.23, 6.87, 0.72]}}, {"charge": "0", "unpaired_electrons": 0, "carriers": "on or beside the defect", "lowest_of_the_charges_tried_at_fermi_levels": "above 0.82 eV and below 2.28 eV", "formation_energy_in_r2scan_ev": 6.2, "bonds_of_the_added_Ru": "O at 1.86, N at 1.90, N at 1.91, N at 1.91 Å", "other_minima": [{"uncorrected_energy_over_this_in_hse06_ev": 0.24, "unpaired_electrons": 2}], "unpaired_electrons_tried_in_either_method": [0, 2, 4], "starts": {"HSE06": 2, "r²SCAN": 17}, "largest_force_ev_per_angstrom": 0.034, "relaxed_positions_of_atoms_that_moved_over_0.15_angstrom": {"N34": [2.8, 6.23, 1.77], "N40": [3.59, 7.6, 9.85], "O51": [3.15, 5.1, 9.24], "O56": [5.89, 6.11, 0.16], "O57": [1.59, 6.88, 8.1], "Ru110": [4.23, 6.8, 0.65]}}, {"charge": "−1", "unpaired_electrons": 1, "carriers": "on or beside the defect", "lowest_of_the_charges_tried_at_fermi_levels": "above 2.28 eV and below 4.09 eV", "formation_energy_in_r2scan_ev": 8.0, "correction_included_in_hse06_ev": 0.11, "bonds_of_the_added_Ru": "O at 1.95, N at 1.95, N at 1.97, N at 1.99 Å", "atoms_with_most_spin": [{"atom": "Ru110", "spin": 0.74}], "other_minima": [{"uncorrected_energy_over_this_in_hse06_ev": 0.72, "unpaired_electrons": 3}], "unpaired_electrons_tried_in_either_method": [1, 3, 5], "starts": {"HSE06": 2, "r²SCAN": 18}, "largest_force_ev_per_angstrom": 0.019, "relaxed_positions_of_atoms_that_moved_over_0.15_angstrom": {"N2": [1.47, 5.75, 4.01], "N20": [6.31, 7.25, 2.63], "N34": [2.74, 6.25, 1.81], "N44": [8.25, 6.47, 1.6], "O51": [3.11, 5.05, 9.16], "O56": [6.05, 6.16, -0.02], "O57": [1.59, 6.89, 8.11], "Ru110": [4.28, 6.65, 0.65]}}, {"charge": "−2", "unpaired_electrons": 0, "carriers": "on or beside the defect", "lowest_of_the_charges_tried_at_fermi_levels": "above 4.09 eV", "formation_energy_in_r2scan_ev": 11.5, "correction_included_in_hse06_ev": 0.76, "bonds_of_the_added_Ru": "N at 2.01, N at 2.03, O at 2.04, N at 2.06 Å", "other_minima": [{"uncorrected_energy_over_this_in_hse06_ev": -0.08, "unpaired_electrons": 2, "carriers": "some trapped elsewhere in the film"}, {"uncorrected_energy_over_this_in_hse06_ev": 0.1, "unpaired_electrons": 2}, {"uncorrected_energy_over_this_in_hse06_ev": 0.65, "unpaired_electrons": 4}], "unpaired_electrons_tried_in_either_method": [0, 2, 4], "starts": {"HSE06": 4, "r²SCAN": 17}, "largest_force_ev_per_angstrom": 0.03, "relaxed_positions_of_atoms_that_moved_over_0.15_angstrom": {"N2": [1.45, 5.77, 4.04], "N14": [1.23, 6.73, 10.59], "N20": [6.31, 7.22, 2.63], "N23": [6.14, 7.48, 8.32], "N34": [2.76, 6.23, 1.86], "N40": [3.72, 7.49, 9.82], "N44": [8.26, 6.49, 1.59], "O56": [6.19, 6.1, -0.14], "O57": [1.59, 6.88, 8.15], "Si76": [5.05, 8.34, 2.81], "Si92": [4.35, 9.78, 0.14], "Si100": [2.46, 6.53, 9.46], "Si108": [6.82, 7.1, 0.91], "Ru110": [4.37, 6.56, 0.67]}}]}